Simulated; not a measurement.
{"formula": "LuVO4", "space_group": "I4_1/amd", "property": "formation and cohesive energy", "units": {"formation energy": "eV per atom", "cohesive energy": "eV per atom"}, "notes": ["The measured volume is a single paper's, mostly at room temperature, and other papers' can differ from it by 1 or 2%.", "These energies are for 0 K, without zero-point motion, and without spin–orbit coupling unless their method names it.", "The starting structure is a measured one from the Crystallography Open Database, with 12 atoms in the primitive cell.", "The ground states with a U are in PBE+U (U = 2.4 eV on V).", "A method without structure_from relaxed the crystal itself. Its time sums all of its runs on this crystal, with any search of magnetic orders. A method with structure_from starts from that ground state, whose runs its time leaves out, and so does one with relaxed_again_from, which then relaxes the crystal by its own method. Runs on elements and free atoms, which many crystals share, are mostly left out too. Machines differ, so like runs' times can differ severalfold. K-points are counted before symmetry."], "calculated": {"the local density approximation": [{"method": "LDA", "program": "our DFT code", "notes": ["Its PAW files were made for PBE, and in tests two programs' LDA formation energies typically differed by 0.01 eV per atom, and by 0.02 in oxides."], "values": {"formation energy": -3.295}, "volume_above_measured_percent": -4.5, "vCPU_hours": 0.087, "longest_run": "Our DFT code, LDA single point (12 atoms, 256 k-points): 32 s on 4 vCPUs (Intel Xeon)"}], "GGAs": [{"method": "BLYP", "program": "our DFT code", "values": {"formation energy": -3.145}, "volume_above_measured_percent": 5.1, "vCPU_hours": 0.11, "longest_run": "Our DFT code, BLYP single point (12 atoms, 256 k-points): 33 s on 4 vCPUs (Intel Xeon)"}, {"method": "PBE", "program": "VASP 6.6.1", "values": {"formation energy": -2.98}, "volume_above_measured_percent": 2.8}, {"method": "PBE", "program": "our DFT code", "values": {"formation energy": -2.985}, "volume_above_measured_percent": 2.4, "vCPU_hours": 0.066, "longest_run": "Our DFT code, PBE single point (12 atoms, 4×4×4 k-mesh, spin-polarised): 25 s on 4 vCPUs (Intel Xeon)"}, {"method": "PBEsol", "program": "our DFT code", "values": {"formation energy": -3.04}, "volume_above_measured_percent": -1.3, "vCPU_hours": 0.089, "longest_run": "Our DFT code, PBEsol single point (12 atoms, 256 k-points): 34 s on 4 vCPUs (Intel Xeon)"}, {"method": "PBEsol", "program": "VASP 6.6.1", "values": {"formation energy": -3.039}, "volume_above_measured_percent": -0.9}, {"method": "revPBE", "program": "our DFT code", "values": {"formation energy": -2.846}, "volume_above_measured_percent": 4.7, "vCPU_hours": 0.086, "longest_run": "Our DFT code, revPBE single point (12 atoms, 4×4×4 k-mesh, spin-polarised): 27 s on 4 vCPUs (Intel Xeon)"}, {"method": "RPBE", "program": "our DFT code", "values": {"formation energy": -2.842}, "volume_above_measured_percent": 5.6, "vCPU_hours": 0.14, "longest_run": "Our DFT code, RPBE single point with band energies (12 atoms, 4×4×4 k-mesh, bands at 60 k-points): 32 s on 4 vCPUs (Intel Xeon)"}], "GGAs with dispersion forces": [{"method": "BEEF-vdW", "program": "VASP 6.6.1", "values": {"formation energy": -3.01}, "volume_above_measured_percent": 3.9}, {"method": "optB86b-vdW", "program": "VASP 6.6.1", "values": {"formation energy": -3.153}, "volume_above_measured_percent": 0.4}, {"method": "optB88-vdW", "program": "VASP 6.6.1", "values": {"formation energy": -3.247}, "volume_above_measured_percent": 1.3}, {"method": "PBE+D3", "program": "our DFT code", "values": {"formation energy": -2.997}, "volume_above_measured_percent": 0.5, "vCPU_hours": 0.09, "longest_run": "Our DFT code, PBE+D3 single point (12 atoms, 4×4×4 k-mesh, spin-polarised): 26 s on 4 vCPUs (Intel Xeon)"}, {"method": "rev-vdW-DF2", "program": "VASP 6.6.1", "values": {"formation energy": -3.14}, "volume_above_measured_percent": 0.8}, {"method": "revPBE+D3", "program": "our DFT code", "values": {"formation energy": -2.876}, "volume_above_measured_percent": 0.9, "vCPU_hours": 0.073, "longest_run": "Our DFT code, revPBE+D3 single point (12 atoms, 4×4×4 k-mesh, spin-polarised): 26 s on 4 vCPUs (Intel Xeon)"}, {"method": "rVV10", "program": "VASP 6.6.1", "values": {"formation energy": -3.172}, "volume_above_measured_percent": 3.0}, {"method": "vdW-DF-cx", "program": "VASP 6.6.1", "values": {"formation energy": -3.085}, "volume_above_measured_percent": -0.4}, {"method": "vdW-DF2", "program": "VASP 6.6.1", "values": {"formation energy": -3.328}, "volume_above_measured_percent": 6.7}, {"method": "vdW-DF3-opt2", "program": "VASP 6.6.1", "values": {"formation energy": -3.173}, "volume_above_measured_percent": 0.2}], "meta-GGAs": [{"method": "LAK", "program": "VASP 6.6.1", "values": {"formation energy": -3.279}, "volume_above_measured_percent": 1.6, "notes_on_the_results": {"notes": ["Its formation energy is from hcp Lu (space group P6_3/mmc, ferromagnetic in LAK, unlike the real metal), bcc V (space group Im-3m, antiferromagnetic in LAK, unlike the real metal) and O₂ molecules."]}}, {"method": "MS2", "program": "VASP 6.6.1", "values": {"formation energy": -3.044}, "volume_above_measured_percent": -0.4}, {"method": "r²SCAN", "program": "our DFT code", "values": {"formation energy": -3.248, "cohesive energy": 6.64}, "volume_above_measured_percent": -0.5, "vCPU_hours": 0.036, "longest_run": "Our DFT code, r²SCAN relaxation (12 atoms, 4×4×4 k-mesh, 5 steps): 8 s on 4 vCPUs (AMD EPYC 9R45)", "notes_on_the_results": {"notes": ["Its formation energy is from hcp Lu (space group P6_3/mmc, ferromagnetic in r²SCAN, unlike the real metal; the moments lower it by about 25 meV per atom), bcc V (space group Im-3m) and O₂ molecules."]}}, {"method": "r²SCAN", "program": "VASP 6.6.1", "values": {"formation energy": -3.251, "cohesive energy": 6.61}, "volume_above_measured_percent": 0.2, "notes_on_the_results": {"notes": ["Its formation energy is from hcp Lu (space group P6_3/mmc, ferromagnetic in r²SCAN, unlike the real metal; the moments lower it by about 25 meV per atom), bcc V (space group Im-3m) and O₂ molecules."]}}, {"method": "r²SCAN+D3", "program": "our DFT code", "values": {"formation energy": -3.258}, "volume_above_measured_percent": -1.2, "vCPU_hours": 0.11, "longest_run": "Our DFT code, r²SCAN+D3 single point with band energies (12 atoms, 4×4×4 k-mesh, bands at 60 k-points): 35 s on 4 vCPUs (Intel Xeon)", "notes_on_the_results": {"notes": ["Its formation energy is from hcp Lu (space group P6_3/mmc, ferromagnetic in r²SCAN+D3, unlike the real metal; the moments lower it by about 25 meV per atom), bcc V (space group Im-3m) and O₂ molecules."]}}, {"method": "r²SCAN+D4", "program": "our DFT code", "values": {"formation energy": -3.291}, "volume_above_measured_percent": -1.1, "vCPU_hours": 0.13, "longest_run": "Our DFT code, r²SCAN+D4 single point with band energies (12 atoms, 4×4×4 k-mesh, bands at 60 k-points): 35 s on 4 vCPUs (Intel Xeon)", "notes_on_the_results": {"notes": ["Its formation energy is from hcp Lu (space group P6_3/mmc, ferromagnetic in r²SCAN+D4, unlike the real metal; the moments lower it by about 25 meV per atom), bcc V (space group Im-3m) and O₂ molecules."]}}, {"method": "r²SCAN+rVV10", "program": "our DFT code", "values": {"formation energy": -3.29, "cohesive energy": 6.78}, "volume_above_measured_percent": -1.3, "vCPU_hours": 0.077, "longest_run": "Our DFT code, r²SCAN+rVV10 single point with band energies (12 atoms, 4×4×4 k-mesh, bands at 4 k-points): 19 s on 4 vCPUs (Intel Xeon)", "notes_on_the_results": {"notes": ["Its formation energy is from hcp Lu (space group P6_3/mmc, ferromagnetic in r²SCAN+rVV10, unlike the real metal; the moments lower it by about 25 meV per atom), bcc V (space group Im-3m) and O₂ molecules."]}}, {"method": "SCAN", "program": "VASP 6.6.1", "values": {"formation energy": -3.26}, "volume_above_measured_percent": -1.1, "notes_on_the_results": {"notes": ["Its formation energy is from hcp Lu (space group P6_3/mmc, ferromagnetic in SCAN, unlike the real metal), bcc V (space group Im-3m, ferromagnetic in SCAN, unlike the real metal) and O₂ molecules."]}}], "functionals with a Hubbard U": [{"method": "PBE+U", "program": "our DFT code", "is_fitted_to_such_measurements": true, "notes": ["The reference energies of O₂, F₂, Cl₂ and each metal with a U, and most values of U, were fitted to measured formation enthalpies, which may have included this crystal's."], "values": {"formation energy": -3.133}, "volume_above_measured_percent": 2.5, "vCPU_hours": 0.11, "longest_run": "Our DFT code, PBE+U single point (12 atoms, 256 k-points): 37 s on 4 vCPUs (Intel Xeon)"}], "hybrid functionals": [{"method": "B3LYP", "program": "our DFT code", "values": {}, "volume_above_measured_percent": 2.4, "vCPU_hours": 0.28, "longest_run": "Our DFT code, r²SCAN single point with band energies (12 atoms, 4×4×4 k-mesh, bands at 60 k-points): 38 s on 4 vCPUs (Intel Xeon)", "notes_on_the_results": {"notes": ["Its formation energy is from hcp Lu (space group P6_3/mmc, ferromagnetic in the lowest state that our search found in B3LYP, unlike the real metal), bcc V (space group Im-3m) and O₂ molecules."]}}, {"method": "HSE06", "program": "our DFT code", "values": {"formation energy": -3.098}, "volume_above_measured_percent": 0.0, "vCPU_hours": 0.15, "longest_run": "Our DFT code, HSE06 relaxation (12 atoms, 3×3×3 k-mesh, 5 steps): 12 s on 16 vCPUs (AMD EPYC)", "notes_on_the_results": {"notes": ["Its formation energy is from hcp Lu (space group P6_3/mmc, ferromagnetic in the lowest state that our search found in HSE06, unlike the real metal; the moments lower it by about 45 meV per atom), bcc V (space group Im-3m, ferromagnetic in the lowest state that our search found in HSE06, unlike the real metal; the moments lower it by about 35 meV per atom) and O₂ molecules."]}}, {"method": "HSE06+D3", "program": "our DFT code", "values": {"formation energy": -3.087}, "volume_above_measured_percent": -2.0, "vCPU_hours": 0.19, "H100_GPU_hours": 0.00077, "longest_run": "Our DFT code, HSE06+D3 relaxation (12 atoms, 3×3×3 k-mesh, 6 steps): 21 s on 16 vCPUs (AMD EPYC)", "notes_on_the_results": {"notes": ["Its formation energy is from hcp Lu (space group P6_3/mmc, ferromagnetic in the lowest state that our search found in HSE06+D3, unlike the real metal; the moments lower it by about 45 meV per atom), bcc V (space group Im-3m, ferromagnetic in the lowest state that our search found in HSE06+D3, unlike the real metal; the moments lower it by about 35 meV per atom) and O₂ molecules."]}}, {"method": "HSEsol", "program": "our DFT code", "values": {"formation energy": -3.165}, "volume_above_measured_percent": -2.5, "vCPU_hours": 0.45, "longest_run": "Our DFT code, HSEsol relaxation (12 atoms, 3×3×3 k-mesh, 5 steps): 72 s on 16 vCPUs (Intel Xeon)", "notes_on_the_results": {"notes": ["Its formation energy is from hcp Lu (space group P6_3/mmc, ferromagnetic in the lowest state that our search found in HSEsol, unlike the real metal), bcc V (space group Im-3m, ferromagnetic in the lowest state that our search found in HSEsol, unlike the real metal) and O₂ molecules."]}}, {"method": "PBE0", "program": "our DFT code", "values": {}, "volume_above_measured_percent": 0.0, "vCPU_hours": 0.39, "longest_run": "Our DFT code, PBE0 relaxation (12 atoms, 3×3×3 k-mesh, 5 steps): 47 s on 16 vCPUs (Intel Xeon)", "notes_on_the_results": {"notes": ["Its formation energy is from hcp Lu (space group P6_3/mmc, ferromagnetic in the lowest state that our search found in PBE0, unlike the real metal), bcc V (space group Im-3m) and O₂ molecules."]}}, {"method": "r²SCAN0", "program": "our DFT code", "values": {}, "volume_above_measured_percent": -1.6, "vCPU_hours": 0.33, "longest_run": "Our DFT code, r²SCAN0 relaxation (12 atoms, 3×3×3 k-mesh, 6 steps): 33 s on 16 vCPUs (Intel Xeon)", "notes_on_the_results": {"notes": ["Its formation energy is from hcp Lu (space group P6_3/mmc, ferromagnetic in the lowest state that our search found in r²SCAN0, unlike the real metal), bcc V (space group Im-3m) and O₂ molecules."]}}, {"method": "r²SCANh", "program": "our DFT code", "values": {}, "volume_above_measured_percent": -0.8, "vCPU_hours": 0.29, "longest_run": "Our DFT code, r²SCAN single point (12 atoms, 256 k-points): 32 s on 4 vCPUs (Intel Xeon)", "notes_on_the_results": {"notes": ["Its formation energy is from hcp Lu (space group P6_3/mmc, ferromagnetic in the lowest state that our search found in r²SCANh, unlike the real metal), bcc V (space group Im-3m) and O₂ molecules."]}}]}, "without_a_value": [{"methods": ["AM05 in VASP"], "why": "It ran, and gave no value of this that we count. Its report says: Elemental O couldn't be calculated in AM05, so there is no formation energy."}, {"methods": ["r²SCAN in ABINIT"]}, {"methods": ["revTPSS in VASP"], "why": "Our set-up doesn't run it."}, {"methods": ["r²SCAN-L in VASP"], "why": "Our set-up doesn't run it."}, {"methods": ["OFR2 in VASP"], "why": "Our set-up doesn't run it."}]}